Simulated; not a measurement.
{"formula": "Zr3GeAs2", "space_group": "Immm", "property": "orbital make-up of the electronic states", "method": {"name": "r²SCAN, with Löwdin's projections of the states", "program": "our DFT code", "known_error": "In our tests on 61 crystals, our DFT code and VASP agreed within 0.05 eV on a centre and 1 point on a share nine times in ten, but another choice of orbitals often changes a share by 10 to 60% of itself, and typically moves a centre by 0.1 eV, or by 0.3 for an early metal's d and 0.7 for a metal's p."}, "notes": ["Our DFT code projects the states on free atoms' orbitals, made orthogonal by Löwdin's method, and our own script averages over energy, so counts and shares are approximate.", "A shell's centre is the mean energy of the middle 80% of its filled states, over all its element's atoms, and its marks are the means around their 10% and 90% points. Its count includes its share of the bonds, so a formally empty shell has one too.", "Energies are from the Fermi level, and states are counted down to −17 eV. A shell may have gaps between its marks, so its centre is a mean and needn't be a level. Weight in a distant band can pull a mark far out, and the centre too.", "Densities of states are of both spins, and are converged to about 5%, except beside narrow peaks and in dips. Those at the Fermi level are averaged over about 0.1 eV, so beside a steep edge they take in its tail.", "The rest of the states lies in shells that aren't named, such as most elements' outer s, or in no orbital, as between the atoms. Most metals' empty p shells aren't projected on, so their neighbours' counts and shares take in part of that weight."], "structure": {"cell": {"a": 3.859, "b": 5.462, "c": 11.609}, "sites": [["Zr", "2a", 0, 0, 0], ["Zr", "4i", 0, 0, 0.3353], ["Ge", "2d", 0.5, 0, 0.5], ["As", "4j", 0.5, 0, 0.167]], "relaxed_in": "r²SCAN", "starting_structure": "a calculated one from the Alexandria database"}, "values": {"filled_shells": {"Zr 4d": {"electrons_per_atom": 3.0, "centre_eV": -3.17, "lower_mark_eV": null, "upper_mark_eV": -0.6}, "Ge 4s": {"electrons_per_atom": 1.4, "centre_eV": -9.23, "lower_mark_eV": -9.6, "upper_mark_eV": -7.6}, "Ge 4p": {"electrons_per_atom": 3.1, "centre_eV": -2.92, "lower_mark_eV": -4.9, "upper_mark_eV": -1.4}, "As 4s": {"electrons_per_atom": 1.5, "centre_eV": -11.94, "lower_mark_eV": -12.5, "upper_mark_eV": -10.7}, "As 4p": {"electrons_per_atom": 3.8, "centre_eV": -3.99, "lower_mark_eV": -5.4, "upper_mark_eV": -2.2}}, "states_at_the_fermi_level_per_eV_per_atom": 0.46, "mean_states_per_eV_per_atom_in_ranges_from_the_fermi_level": {"−1.5 to 0 eV": 0.26, "−0.3 to 0 eV": 0.4, "0 to 0.3 eV": 0.5, "0 to 1.5 eV": 0.69}, "shares_at_the_fermi_level_percent": {"Zr 4d": 80, "As 4p": 9, "Ge 4p": 6, "As 4s": 1, "the rest": 4}, "states_at_the_fermi_level_per_eV_per_atom_of_its_element": {"Zr 4d": 0.73, "Ge 4s": 0.009, "Ge 4p": 0.15, "As 4s": 0.009, "As 4p": 0.13}}, "ground_state": {"method": "r²SCAN", "program": "our DFT code", "energy_above_hull_meV_per_atom": 30, "magnetic_order": "none"}, "notes_on_the_results": {"notes": ["Part of Zr 4d lies far down, among the s bands, which pull its lower mark down to −7.7 eV, so that isn't given as a value.", "Within 1.5 eV of the Fermi level the density of states, per eV and atom and averaged over about 0.1 eV, is highest (1.06) at the upper end of that range. Within 1.5 eV of the Fermi level it is lowest (0.16) at −1.30 eV."]}, "run_times": {"this_property": ["Our DFT code, r²SCAN single point with density of states (6 atoms, 10×10×10 k-mesh, 18×18×18 k-mesh for the density of states): 27 s on 16 vCPUs (AMD EPYC)."]}}